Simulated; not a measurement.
{"formula": "C24H20Cl2CuN4O4", "space_group": "P-1", "property": "magnetic ground state among collinear orders", "method": {"name": "r²SCAN+rVV10", "program": "dft", "known_error": "On insulators without a U in our tests, it told rightly whether a magnet has a net moment or is an antiferromagnet in 124 of 135, missed measured ordered moments by 0.4 μB on average, and gave an order to 9 of 22 that really have none. Its competing phases and elements may have used any of our builds. Put on one zero, their energies agreed within 0.13 meV per atom in nine of ten, but about one magnetic run in fifty ended in another state."}, "notes": ["The moments are spins alone, and a site's is that within a sphere whose radius is about 0.4 of its atom's shortest bond.", "A label such as N1 counts that element's sites, in the structure's order.", "r²SCAN binds monovalent Cu in oxides too weakly against divalent Cu and the metal, by about 0.1 eV for each Cu atom in our test against measurement. So it makes Cu₂O unstable against CuO and Cu, though the real one is stable.", "Without a U, the gap in r²SCAN+rVV10 of a compound with moments on an open d shell can be several times too narrow."], "caution": "Some of these results are doubtful; see the notes after them.", "values": {"magnetic_order": "ferromagnetic", "kind_of_order_is_decided_in_this_method": false, "net_moment_μB_per_formula_unit": 1.0, "magnetisation_T": 0.022, "site_moments_μB": {"N1": 0.05, "Cu": 0.63, "O2": 0.06}, "list_of_orders": [{"order": "spins opposed in all of the Cu–Cu pairs at 8.51 Å, none at 8.66 Å and all at 8.73 Å", "energy_meV_per_magnetic_atom": -0.1}, {"order": "spins opposed in none of the Cu–Cu pairs at 8.51 Å, all at 8.66 Å and all at 8.73 Å", "energy_meV_per_magnetic_atom": -0.1}, {"order": "spins opposed in all of the Cu–Cu pairs at 8.51 Å, all at 8.66 Å and all at 8.73 Å", "energy_meV_per_magnetic_atom": -0.1}, {"order": "spins opposed in all of the Cu–Cu pairs at 8.51 Å, none at 8.66 Å and none at 8.73 Å", "energy_meV_per_magnetic_atom": -0.1}, {"order": "parallel spins", "energy_meV_per_magnetic_atom": 0}]}, "structure": {"cell": {"a": 8.508, "b": 8.664, "c": 8.735, "alpha": 67.6, "beta": 86.53, "gamma": 62.72}, "sites": [["N", "2i", 0.1934, 0.8817, 0.8795], ["N", "2i", 0.3166, 0.9571, 0.1349], ["H", "2i", 0.0322, 0.2957, 0.4834], ["H", "2i", 0.0048, 0.9325, 0.7072], ["H", "2i", 0.1241, 0.4802, 0.8724], ["H", "2i", 0.1176, 0.4121, 0.369], ["H", "2i", 0.1891, 0.338, 0.675], ["H", "2i", 0.2202, 0.4997, 0.1255], ["H", "2i", 0.2237, 0.7631, 0.5502], ["H", "2i", 0.2709, 0.0813, 0.3022], ["H", "2i", 0.4074, 0.1175, 0.5572], ["H", "2i", 0.4506, 0.4088, 0.3349], ["Cu", "1a", 0, 0, 0], ["C", "2i", 0.1467, 0.8675, 0.7449], ["C", "2i", 0.2621, 0.3996, 0.9307], ["C", "2i", 0.2699, 0.7714, 0.6586], ["C", "2i", 0.3146, 0.4106, 0.0677], ["C", "2i", 0.3298, 0.2591, 0.7239], ["C", "2i", 0.3726, 0.9731, 0.266], ["C", "2i", 0.3691, 0.8029, 0.9366], ["C", "2i", 0.3881, 0.279, 0.8587], ["C", "2i", 0.4289, 0.8267, 0.0723], ["C", "2i", 0.4479, 0.6781, 0.7208], ["C", "2i", 0.4506, 0.1352, 0.6606], ["C", "2i", 0.5019, 0.69, 0.8629], ["O", "2i", 0.1049, 0.2992, 0.3922], ["O", "2i", 0.1514, 0.082, 0.0625], ["Cl", "2i", 0.1369, 0.6779, 0.3179]], "relaxed_in": "r²SCAN+rVV10", "starting_structure": "a measured one from the Crystallography Open Database"}, "ground_state": {"method": "r²SCAN+rVV10", "program": "dft", "energy_above_hull_meV_per_atom": 267}, "notes_on_the_results": {"notes": ["By their coarse meshes of k-points, the list's energies can be several meV off.", "The magnetic order is undecided, since the lowest states are too close to rank with confidence. One of them has opposed spins and no net moment, and the values are for another. The spins lie 8.5 Å or more apart and hardly couple, so they would be paramagnetic at all but the lowest temperatures.", "No state is clearly lower than this one, of those found from nine collinear starts. The list's distances and energies, per Cu, are from rougher runs with fewer k-points, on the structure relaxed from parallel spins. With the full k-points, and relaxed only where that promised a gain, the best other state lies 0.1 meV per Cu lower. That is so slight that parallel spins are shown by convention. In the rougher runs, an opposed order at −0.1 meV per Cu has a gap in r²SCAN+rVV10 that is 0.06 eV wider than parallel spins'. The list leaves out further states, from 0.0 up."]}}